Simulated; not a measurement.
{"series": "Guests put into the same voids of amorphous TiB₂, in which only the guest changes", "guest": "Be", "host": "amorphous TiB₂", "what": "One extra Be atom, put in turn into each cell's roomiest void and the roomiest that lies 4.5 Å or more from that, and the lowest way that was found out of the place in which it comes to rest. That can be the site of a host atom, which it has pushed away. These are single hops, often uphill or with neighbours moving too, and not a path across the film.", "method": "Plane-wave PAW DFT in our DFT code, in neutral cells at the host's own lattice, with a Gaussian smearing of 0.1 eV and no vibrational terms. r²SCAN relaxed the atoms to about 0.025 eV/Å, and ran climbing-image elastic bands to 0.06, at the one k-point (¼, ¼, ¼) and without the program's default test that a top has only one unstable direction. Its energies are single points with a search for lower electronic states, on a shifted 2×2×2 mesh, with a smooth cutoff centred on 510 eV, and are extrapolated to no smearing. PBEsol and RPBE have the same structures, scaled to the host's volume in that functional, with no relaxation or search of their own, so a very low barrier can come out negative. They start from r²SCAN's state, or for a foreign guest from V to Ni afresh, with a moment on it.", "search": "The learned potential PET-MAD-S 1.6 let the guest fall, up to six times, to any lower state that it found within 2 Å or behind a barrier under 0.3 eV. It then pulled it in up to 16 directions until it rested in a well 2 Å or more away, and relaxed up to six of those paths. r²SCAN ran up to four of the lowest. From r²SCAN's start, another learned potential then made bands to up to 32 points around the guest, and r²SCAN ran up to three of the lowest. Where r²SCAN met a lower start, both searches proposed again from there, for up to six rounds in all. r²SCAN's lowest band from the last start that moves the guest 1.8 Å or more is given, with any that ends in a well preferred.", "definitions": "The solution energy is the cell's with the guest, less the host's and that of an atom of the guest's element. Where the host relaxed to a lower state once the guest was taken out, that state is the reference (host_settled_by_eV). The barrier is the path's top over its start, and the top over the element is the sum of those two. Any settling of the glass along the path counts in its top and end. An element's reference is its crystal, relaxed in each functional: hexagonal close-packed Be. A rate is (kT/h) exp(−barrier/kT), with that prefactor assumed, for a guest that is already at the start. It ignores the hop back, and so is no rate of diffusion. Neighbours lie within 0.45 Å of the sum of the two covalent radii. Charges and volumes are Bader's, and are null where the program warned of unstable basins at or beside the guest, and for Be, whose charges proved erratic. Moments are Hirshfeld's, and in a host that is otherwise no magnet a small one on the cell alone may be an artefact. atoms_near lists those within 3.6 Å of the guest, by their x, y and z from it in Å. band is at the one k-point, and gives each image's distance of the guest from its start in Å, and its energy in eV. Of the other bands, an unfinished one was usually stopped as too high, so its top is no saddle, and one to no well ends under 0.05 eV below its top. band's_warnings are the program's own codes. estimated_change_at_a_relaxed_volume_eV comes from the pressures and the bulk modulus, and isn't included in any value.", "lab_check": "This missed its check. It rests on three loose measurements of Cu's activation energy, with a mark of 25% on average. The last probably includes the energy of solution, and our mean top over the element is 58% under it. We found no value that we could use for amorphous Ta–N, Ta–Si–N, Ti–Si–N, W–N or a carbide. In 32 scored cases in metallic glasses the same barrier was on average 53% off, and too low in all. So these single hops' barriers and rates shouldn't be taken for those of long-range diffusion. No solution energy was checked.", "known_errors": "Sites differ, so in nitrides and carbides a case's mean solution energy has a standard error of about 0.24 eV (34% of its typical size), and its mean barrier one of 0.23 eV (18%). In other hosts those are 0.16 eV (26%) and 0.18 eV (16%). A missed path leaves a barrier too high, and a missed site leaves a solution energy too high and usually its barrier too low. A settling of the glass that no run exposed counts as binding, and leaves a solution energy too low. The later rounds of the search lowered the first round's top by over 0.1 eV in 161 of 791 voids. In 5% of hops the motion across the top is chiefly the host's, so the barrier of the guest's own step may differ. In 15 cases, a search twice as hard from another seed moved 90 solution energies by a mean of 0.24 eV (31% of their mean size): 22 down and 14 up by over 0.1 eV, and at worst by 2.0. It moved 88 barriers by a mean of 0.29 eV (22% of their mean size): 22 down and 24 up by over 0.1 eV, and at worst by 2.5. It moved those 15 cases' mean barriers by a mean of 0.16 eV (12% of their mean size). Going from the one k-point to the mesh moved 1309 barriers of voids and vacancies by a mean of 0.05 eV (5% of their mean size), and a 3×3×3 mesh then moved 16 voids' barriers by a mean of 0.02 eV (1% of their mean size). VASP's r²SCAN, on the same structures, differed from 23 barriers by a mean of 0.005 eV (0.5% of their mean size). The test of a top's order left 13 voids' barriers unchanged, 12 of them in metallic glasses. Three more, in trial cells of nitrides, gave no comparison, as the repeat found a lower start. No larger cell was tried.", "the_host": {"cells": "3 periodic cells with no surface, chosen from four or five for a low energy and no strong Bragg peak, though so small a cell can be partly ordered or demixed. Learned potentials quenched them from the melt (NEP89, under 1 GPa, at about 100 and 500 K/ps). The learned PET-MAD-S 1.6 annealed each briefly and kept whichever of 450 or more local disturbances, swaps of unlike atoms among them, lowered it, and r²SCAN relaxed it to about zero stress. Such a glass can still settle further, and a deposited film can be more porous, less pure or crystalline.", "atoms_in_a_cell": {"B": 80, "Ti": 40}, "in_r²SCAN_without_spin": {"density_g_cm3": 4.17, "one_cell's_rough_bulk_modulus_GPa": 210, "states_at_the_Fermi_level_per_eV_and_atom": 0.28, "mean_Bader_charges_e": {"B": -0.72, "Ti": 1.43}}}, "over_the_voids": {"solution_energy_eV": {"count": 6, "mean": {"r²SCAN": -0.01, "PBEsol": -0.2, "RPBE": -0.06}, "r²SCAN's_range": [-0.48, 0.61], "r²SCAN's_standard_error": 0.17, "methods'_agreement_beyond_0.05_eV": {"on_each_member's_sign": {"agree": 5, "disagree": 0, "too_close_to_tell": 1}, "on_each_pair's_order": {"agree": 13, "disagree": 0, "too_close_to_tell": 2}}}, "barrier_eV": {"count": 6, "mean": {"r²SCAN": 0.85, "PBEsol": 0.81, "RPBE": 0.78}, "r²SCAN's_range": [0.64, 1.27], "r²SCAN's_standard_error": 0.1, "methods'_agreement_beyond_0.05_eV": {"on_each_member's_sign": {"agree": 6, "disagree": 0}, "on_each_pair's_order": {"agree": 11, "disagree": 0, "too_close_to_tell": 4}}}, "top_over_the_element_eV": {"count": 6, "mean": {"r²SCAN": 0.84, "PBEsol": 0.61, "RPBE": 0.72}, "r²SCAN's_range": [0.2], "r²SCAN's_standard_error": 0.18, "methods'_agreement_beyond_0.05_eV": {"on_each_member's_sign": {"agree": 5, "disagree": 1}, "on_each_pair's_order": {"agree": 14, "disagree": 0, "too_close_to_tell": 1}}}}, "voids": [{"cell": 1, "doubts": ["Some of these results are doubtful; see the notes after them."], "solution_energy_eV": {"r²SCAN": -0.44, "PBEsol": -0.59, "RPBE": -0.49}, "barrier_eV": {"r²SCAN": 1.27, "PBEsol": 1.44, "RPBE": 1.21}, "top_over_the_element_eV": {"r²SCAN": 0.84, "PBEsol": 0.85, "RPBE": 0.73}, "end_over_start_eV": {"r²SCAN": 1.13, "PBEsol": 1.28, "RPBE": 1.07}, "log10_of_the_hop's_rate_per_s": {"100 °C": {"r²SCAN": -4.3, "PBEsol": -6.5, "RPBE": -3.5, "spread": 3.0}, "400 °C": {"r²SCAN": 3.6, "PBEsol": 2.4, "RPBE": 4.1, "spread": 1.7}}, "host_settled_by_eV": {"r²SCAN": 1.79}, "in_r²SCAN": {"start's_distance_from_the_void_Å": 0.2, "at_the_start": {"neighbours": {"B": {"count": 6, "shortest_Å": 1.91, "mean_Å": 1.98}, "Ti": {"count": 2, "shortest_Å": 2.33, "mean_Å": 2.49}}, "charge_e": null, "moment_μB": 0.0}, "host_atoms_displaced_over_1_Å_at_the_start": {"B": 3}, "rise_in_the_cell's_pressure_on_insertion_GPa": 0.94, "estimated_change_at_a_relaxed_volume_eV": {"solution_energy": 0.01, "barrier": -0.02}, "at_the_top": {"neighbours": {"B": {"count": 5, "shortest_Å": 1.86, "mean_Å": 1.95}, "Ti": {"count": 4, "shortest_Å": 2.24, "mean_Å": 2.51}}, "charge_e": null, "moment_μB": 0.0}, "moving_most_across_the_top": "B, 1.9 Å from the guest", "at_the_end": {"neighbours": {"B": {"count": 4, "shortest_Å": 1.87, "mean_Å": 1.96}, "Ti": {"count": 5, "shortest_Å": 2.32, "mean_Å": 2.58}}, "charge_e": null, "moment_μB": 0.0}, "jump_Å": 1.87, "neighbours_left_behind": 4, "other_atoms_that_moved_over_1_Å": ["B 1.3"], "band": [[0.0, 0.0], [0.3, 0.1], [0.6, 0.36], [1.0, 0.81], [1.3, 1.08], [1.4, 1.28], [1.6, 1.17], [1.8, 1.08], [1.9, 1.05]], "other_bands'_tops_eV": ["1.94", "2.79", "1.89 (unfinished)", "2.79 (unfinished)", "4.18 (unfinished)", "3.72 (unfinished)"], "moved_with_spin": false, "rise_in_the_cell's_pressure_from_start_to_top_GPa": 1.04}, "notes_on_the_results": {"doubts": ["The host settled by 1.8 eV around this guest, so its cell is no longer quite the one that other guests met."]}}, {"cell": 1, "took_the_site_of_a_host_atom": "B", "doubts": ["Some of these results are doubtful; see the notes after them."], "solution_energy_eV": {"r²SCAN": -0.48, "PBEsol": -0.63, "RPBE": -0.51}, "barrier_eV": {"r²SCAN": 0.68, "PBEsol": 0.51, "RPBE": 0.56}, "top_over_the_element_eV": {"r²SCAN": 0.2, "PBEsol": -0.12, "RPBE": 0.06}, "end_over_start_eV": {"r²SCAN": 0.36, "PBEsol": 0.28, "RPBE": 0.27}, "log10_of_the_hop's_rate_per_s": {"100 °C": {"r²SCAN": 3.7, "PBEsol": 6.0, "RPBE": 5.3, "spread": 2.3}, "400 °C": {"r²SCAN": 8.0, "PBEsol": 9.3, "RPBE": 8.9, "spread": 1.3}}, "host_settled_by_eV": {"r²SCAN": 0.88}, "in_r²SCAN": {"start's_distance_from_the_void_Å": 1.9, "at_the_start": {"neighbours": {"B": {"count": 5, "shortest_Å": 1.85, "mean_Å": 1.93}, "Ti": {"count": 5, "shortest_Å": 2.45, "mean_Å": 2.61}}, "charge_e": null, "moment_μB": 0.0}, "host_atoms_displaced_over_1_Å_at_the_start": {"B": 4}, "rise_in_the_cell's_pressure_on_insertion_GPa": 0.92, "estimated_change_at_a_relaxed_volume_eV": {"solution_energy": 0.0, "barrier": 0.0}, "at_the_top": {"neighbours": {"B": {"count": 6, "shortest_Å": 1.83, "mean_Å": 1.95}, "Ti": {"count": 4, "shortest_Å": 2.3, "mean_Å": 2.49}}, "charge_e": null, "moment_μB": 0.0, "atoms_near": "B -1.22 -0.81 -1.10; B -1.77 0.61 -0.08; B -0.65 1.73 0.59; B -0.12 0.58 1.89; B 0.41 -1.36 -1.44; B 1.78 -0.51 -0.89; Ti 1.74 1.36 0.62; Ti 1.08 -1.83 1.04; B 1.64 1.03 -1.68; B -0.62 -2.50 -0.54; Ti -1.83 -1.23 1.46; Ti -0.57 1.97 -1.70; B 0.01 2.41 1.99; B 0.33 3.17 0.34; B -2.21 -2.17 -1.07; B 3.14 -0.47 0.99; B 2.25 -0.41 2.45; B -3.22 0.61 0.89; B -0.68 -0.14 3.38"}, "moving_most_across_the_top": "B, 4.0 Å from the guest", "at_the_end": {"neighbours": {"B": {"count": 6, "shortest_Å": 1.84, "mean_Å": 1.98}, "Ti": {"count": 4, "shortest_Å": 2.26, "mean_Å": 2.58}}, "charge_e": null, "moment_μB": 0.0}, "jump_Å": 1.84, "neighbours_left_behind": 4, "other_atoms_that_moved_over_1_Å": ["B 1.6", "Ti 1.2"], "band": [[0.0, 0.0], [0.2, 0.08], [1.2, 0.6], [1.5, 0.4], [1.7, 0.36], [1.7, 0.04], [1.7, 0.32], [1.8, 0.72], [1.8, 0.39]], "band's_warnings": ["neb_end_point"], "other_bands'_tops_eV": ["2.07", "2.32", "2.47", "1.71 (unfinished)", "2.07 (unfinished)", "2.47 (unfinished)"], "moved_with_spin": false, "rise_in_the_cell's_pressure_from_start_to_top_GPa": -0.33}, "notes_on_the_results": {"doubts": ["The motion across the top is chiefly that of other atoms, so the barrier of the hopping atom's own step may differ.", "The host settled by 0.9 eV around this guest, so its cell is no longer quite the one that other guests met."]}}, {"cell": 2, "solution_energy_eV": {"r²SCAN": -0.06, "PBEsol": -0.26, "RPBE": -0.1}, "barrier_eV": {"r²SCAN": 0.64, "PBEsol": 0.59, "RPBE": 0.56}, "top_over_the_element_eV": {"r²SCAN": 0.58, "PBEsol": 0.33, "RPBE": 0.46}, "end_over_start_eV": {"r²SCAN": 0.24, "PBEsol": 0.22, "RPBE": 0.23}, "log10_of_the_hop's_rate_per_s": {"100 °C": {"r²SCAN": 4.2, "PBEsol": 4.9, "RPBE": 5.4, "spread": 1.2}, "400 °C": {"r²SCAN": 8.3, "PBEsol": 8.7, "RPBE": 9.0, "spread": 0.7}}, "in_r²SCAN": {"start's_distance_from_the_void_Å": 1.3, "at_the_start": {"neighbours": {"B": {"count": 4, "shortest_Å": 1.83, "mean_Å": 1.93}, "Ti": {"count": 5, "shortest_Å": 2.45, "mean_Å": 2.66}}, "charge_e": null, "moment_μB": 0.0}, "host_atoms_displaced_over_1_Å_at_the_start": {}, "rise_in_the_cell's_pressure_on_insertion_GPa": 0.65, "estimated_change_at_a_relaxed_volume_eV": {"solution_energy": -0.01, "barrier": 0.0}, "at_the_top": {"neighbours": {"B": {"count": 4, "shortest_Å": 1.82, "mean_Å": 1.93}, "Ti": {"count": 3, "shortest_Å": 2.47, "mean_Å": 2.58}}, "charge_e": null, "moment_μB": 0.0, "atoms_near": "B 0.14 -1.56 -0.92; B 1.25 0.22 1.43; B -0.21 -0.31 -1.90; B 2.00 -0.34 0.09; Ti -0.13 -1.89 1.58; Ti 1.18 2.17 -0.13; B 0.62 1.61 2.09; Ti -2.14 -1.32 -1.25; Ti 2.08 -0.28 -2.17; Ti -2.73 1.18 0.56; B -0.55 2.75 1.45; B -2.41 0.99 -1.83; B 0.88 1.87 -2.44; B -0.98 -0.37 3.09; B -0.47 -3.16 -0.74; B -1.77 2.46 -1.31; B -1.48 0.01 -2.97; B 0.15 0.51 -3.31; Ti 1.72 -2.90 -0.23; B -0.84 3.32 -0.15; B -0.20 2.95 -1.74; B -1.70 -3.12 0.40; B 3.30 -1.34 -0.46"}, "moving_most_across_the_top": "B, 2.0 Å from the guest", "at_the_end": {"neighbours": {"B": {"count": 4, "shortest_Å": 1.78, "mean_Å": 1.82}, "Ti": {"count": 4, "shortest_Å": 2.47, "mean_Å": 2.56}}, "charge_e": null, "moment_μB": 0.0}, "jump_Å": 2.25, "neighbours_left_behind": 6, "other_atoms_that_moved_over_1_Å": ["B 1.1"], "band": [[0.0, 0.0], [0.5, 0.18], [1.2, 0.42], [1.5, 0.3], [1.7, 0.62], [2.2, 0.28], [2.2, 0.2]], "other_bands'_tops_eV": ["0.63", "0.94 (unfinished)", "0.95 (unfinished)", "1.05 (unfinished)", "1.06 (unfinished)"], "moved_with_spin": false, "rise_in_the_cell's_pressure_from_start_to_top_GPa": 0.16}}, {"cell": 2, "doubts": ["Some of these results are doubtful; see the notes after them."], "solution_energy_eV": {"r²SCAN": -0.01, "PBEsol": -0.25, "RPBE": -0.05}, "barrier_eV": {"r²SCAN": 0.78, "PBEsol": 0.66, "RPBE": 0.72}, "top_over_the_element_eV": {"r²SCAN": 0.78, "PBEsol": 0.41, "RPBE": 0.67}, "end_over_start_eV": {"r²SCAN": 0.34, "RPBE": 0.34}, "log10_of_the_hop's_rate_per_s": {"100 °C": {"r²SCAN": 2.3, "PBEsol": 4.0, "RPBE": 3.2, "spread": 1.7}, "400 °C": {"r²SCAN": 7.3, "PBEsol": 8.2, "RPBE": 7.8, "spread": 0.9}}, "host_settled_by_eV": {"r²SCAN": 0.52}, "in_r²SCAN": {"start's_distance_from_the_void_Å": 1.4, "at_the_start": {"neighbours": {"B": {"count": 5, "shortest_Å": 1.87, "mean_Å": 1.95}, "Ti": {"count": 3, "shortest_Å": 2.52, "mean_Å": 2.6}}, "charge_e": null, "moment_μB": 0.0, "atoms_near": "B -0.95 0.85 -1.37; B 1.82 -0.50 0.32; B -0.95 1.68 0.26; B 1.66 0.47 -1.00; B 0.28 -0.22 -1.99; Ti 1.30 1.64 1.40; Ti 0.62 -2.32 0.78; Ti -2.60 -0.06 0.90; B 1.03 -0.52 2.57; B 0.06 -2.20 -1.83; Ti 0.61 2.69 -1.29; B -1.66 -2.45 0.78; B -1.19 -2.81 -0.89; B 2.77 -0.25 1.75; Ti 2.28 -1.89 -1.63; Ti -2.34 -0.75 -2.39; B 2.65 1.84 -1.24; B 2.91 -1.78 0.74; B -1.43 2.39 2.13; B -2.49 2.36 0.83; B 0.34 0.88 3.43"}, "host_atoms_displaced_over_1_Å_at_the_start": {"B": 1}, "rise_in_the_cell's_pressure_on_insertion_GPa": 0.69, "estimated_change_at_a_relaxed_volume_eV": {"solution_energy": 0.02, "barrier": 0.0}, "at_the_top": {"neighbours": {"B": {"count": 3, "shortest_Å": 1.91, "mean_Å": 2.03}, "Ti": {"count": 4, "shortest_Å": 2.35, "mean_Å": 2.58}}, "charge_e": null, "moment_μB": 0.0, "atoms_near": "B 1.69 0.20 0.86; B -0.92 -1.55 -0.84; B 1.06 -1.46 1.25; Ti 1.32 -1.66 -1.02; Ti -2.26 0.66 -0.61; B 0.94 1.61 1.78; Ti -0.90 -0.94 2.35; B -0.41 2.33 -1.27; B -2.09 -1.80 0.38; Ti 1.78 2.18 -0.35; B 2.50 0.22 -1.40; B 1.49 -0.51 2.64; B -0.79 3.06 0.45; B -2.55 0.82 1.74; B 0.08 1.57 -2.83; B -0.58 -2.11 -2.53; B -2.29 -1.42 -2.06; B 3.38 0.49 0.06; B -3.07 -0.78 1.29; B 1.91 1.23 -2.61; B 0.43 1.04 3.33; Ti -0.39 -3.40 0.93; B -0.19 -3.34 -1.30"}, "moving_most_across_the_top": "the guest", "at_the_end": {"neighbours": {"B": {"count": 4, "shortest_Å": 1.82, "mean_Å": 1.95}, "Ti": {"count": 4, "shortest_Å": 2.28, "mean_Å": 2.47}}, "charge_e": null, "moment_μB": 0.0}, "jump_Å": 2.58, "neighbours_left_behind": 6, "other_atoms_that_moved_over_1_Å": [], "band": [[0.0, 0.0], [0.4, 0.1], [0.8, 0.05], [1.3, 0.28], [1.9, 0.81], [2.2, 0.59], [2.6, 0.33]], "other_bands'_tops_eV": ["0.81", "0.49 (to no well)", "0.49 (to no well)", "1.33 (unfinished)", "1.59 (unfinished)"], "moved_with_spin": false, "rise_in_the_cell's_pressure_from_start_to_top_GPa": -0.3}, "notes_on_the_results": {"doubts": ["The host settled by 0.5 eV around this guest, so its cell is no longer quite the one that other guests met."]}}, {"cell": 3, "solution_energy_eV": {"r²SCAN": 0.61, "RPBE": 0.54}, "barrier_eV": {"r²SCAN": 0.68, "PBEsol": 0.69, "RPBE": 0.64}, "top_over_the_element_eV": {"r²SCAN": 1.29, "PBEsol": 1.08, "RPBE": 1.18}, "end_over_start_eV": {"r²SCAN": 0.14, "PBEsol": 0.55, "RPBE": 0.17}, "log10_of_the_hop's_rate_per_s": {"100 °C": {"r²SCAN": 3.7, "PBEsol": 3.6, "RPBE": 4.3, "spread": 0.7}, "400 °C": {"r²SCAN": 8.1, "PBEsol": 8.0, "RPBE": 8.4, "spread": 0.4}}, "in_r²SCAN": {"start's_distance_from_the_void_Å": 0.5, "at_the_start": {"neighbours": {"B": {"count": 5, "shortest_Å": 1.77, "mean_Å": 1.97}, "Ti": {"count": 5, "shortest_Å": 2.24, "mean_Å": 2.45}}, "charge_e": null, "moment_μB": 0.0, "atoms_near": "B -0.62 -1.33 0.99; B 0.10 1.91 -0.15; B 0.62 -0.45 1.85; B -1.31 1.31 -0.82; B -0.47 -1.92 -0.82; Ti 0.54 0.45 -2.13; Ti -1.18 1.01 1.61; Ti 1.63 -1.82 0.15; Ti 2.10 1.23 0.95; Ti -2.55 -0.71 -0.63; B 1.43 2.44 -1.01; B 0.76 -2.00 -2.17; B 3.04 -0.15 -0.57; B -0.58 -3.00 0.66; B -2.83 1.54 -0.10; B -1.51 2.93 0.24; B 2.28 -0.90 2.23; B 2.48 -1.09 -1.91; B -1.88 -2.97 -0.39"}, "host_atoms_displaced_over_1_Å_at_the_start": {}, "rise_in_the_cell's_pressure_on_insertion_GPa": 1.0, "estimated_change_at_a_relaxed_volume_eV": {"solution_energy": -0.02, "barrier": 0.0}, "at_the_top": {"neighbours": {"B": {"count": 3, "shortest_Å": 1.85, "mean_Å": 1.9}, "Ti": {"count": 4, "shortest_Å": 2.31, "mean_Å": 2.38}}, "charge_e": null, "moment_μB": 0.0}, "moving_most_across_the_top": "the guest", "at_the_end": {"neighbours": {"B": {"count": 3, "shortest_Å": 1.85, "mean_Å": 1.87}, "Ti": {"count": 4, "shortest_Å": 2.38, "mean_Å": 2.59}}, "charge_e": null, "moment_μB": 0.0}, "jump_Å": 2.27, "neighbours_left_behind": 7, "other_atoms_that_moved_over_1_Å": ["Ti 1.3"], "band": [[0.0, 0.0], [0.3, 0.29], [0.8, 0.69], [1.3, 0.49], [1.6, 0.5], [1.9, 0.46], [2.3, 0.24]], "other_bands'_tops_eV": ["0.69", "0.69", "1.27 (unfinished)", "1.28 (unfinished)", "1.48 (unfinished)"], "moved_with_spin": false, "rise_in_the_cell's_pressure_from_start_to_top_GPa": 0.08}}, {"cell": 3, "solution_energy_eV": {"PBEsol": 0.14, "RPBE": 0.23}, "barrier_eV": {"PBEsol": 1.0, "RPBE": 0.97}, "top_over_the_element_eV": {"PBEsol": 1.13, "RPBE": 1.21}, "end_over_start_eV": {"PBEsol": 0.37, "RPBE": 0.36}, "log10_of_the_hop's_rate_per_s": {"100 °C": {"r²SCAN": -1.3, "PBEsol": -0.6, "RPBE": -0.2, "spread": 1.1}, "400 °C": {"r²SCAN": 5.3, "PBEsol": 5.7, "RPBE": 5.9, "spread": 0.6}}, "in_r²SCAN": {"start's_distance_from_the_void_Å": 0.5, "at_the_start": {"neighbours": {"B": {"count": 6, "shortest_Å": 1.76, "mean_Å": 1.98}, "Ti": {"count": 4, "shortest_Å": 2.39, "mean_Å": 2.59}}, "charge_e": null, "moment_μB": 0.0, "atoms_near": "B -0.13 0.18 1.74; B -0.40 0.38 -1.75; B -0.35 1.80 -0.71; B -1.32 1.34 0.73; B 1.57 0.56 1.24; B 1.96 -1.04 0.27; B -1.59 -0.77 -1.46; B -0.36 -1.62 1.67; Ti 0.44 -1.79 -1.52; Ti 1.84 0.91 -1.24; Ti -2.40 -0.99 0.59; B 1.14 -2.48 0.75; Ti 0.34 2.48 1.54; B 0.63 0.12 -3.08; B 0.94 0.83 2.94; Ti -2.60 1.28 -1.48; B -2.96 1.19 0.77; B 3.16 0.02 0.95; B 2.55 1.99 0.70; B -1.70 -2.49 -1.47; Ti 1.55 -1.30 2.76; B 1.92 -0.85 -2.82"}, "host_atoms_displaced_over_1_Å_at_the_start": {}, "rise_in_the_cell's_pressure_on_insertion_GPa": 1.04, "estimated_change_at_a_relaxed_volume_eV": {"solution_energy": -0.02, "barrier": -0.01}, "at_the_top": {"neighbours": {"B": {"count": 4, "shortest_Å": 1.79, "mean_Å": 1.97}, "Ti": {"count": 4, "shortest_Å": 2.3, "mean_Å": 2.62}}, "charge_e": null, "moment_μB": 0.0, "atoms_near": "B -0.27 1.33 1.17; B 1.86 -0.25 -0.23; B 1.01 -1.74 0.32; B 1.41 1.44 0.73; Ti 0.28 -0.91 -2.10; B -0.25 -1.87 1.64; B -0.53 1.24 -2.14; Ti -2.56 -0.08 0.06; Ti 1.37 -0.37 2.23; B -1.42 2.23 0.20; B -1.76 0.13 -2.01; B -1.83 -1.10 1.99; Ti 1.69 1.75 -1.70; B -0.47 2.72 -1.22; Ti -1.20 -2.81 -0.06; B 0.80 1.78 2.41; B 3.01 0.91 0.44; B -1.86 -1.58 -2.07; B -0.61 -1.15 3.13; Ti -1.08 1.01 3.21; Ti 0.25 3.44 1.00"}, "moving_most_across_the_top": "the guest", "at_the_end": {"neighbours": {"B": {"count": 5, "shortest_Å": 1.88, "mean_Å": 1.96}, "Ti": {"count": 5, "shortest_Å": 2.33, "mean_Å": 2.58}}, "charge_e": null, "moment_μB": 0.0}, "jump_Å": 2.2, "neighbours_left_behind": 7, "other_atoms_that_moved_over_1_Å": ["B 1.9"], "band": [[0.0, 0.0], [0.1, 0.33], [0.1, 0.58], [0.1, 0.51], [0.6, 0.86], [1.1, 1.02], [1.6, 0.77], [1.9, 0.52], [2.2, 0.4]], "other_bands'_tops_eV": ["1.59", "1.59 (unfinished)", "1.59 (unfinished)", "1.78 (unfinished)", "2.20 (unfinished)"], "moved_with_spin": false, "rise_in_the_cell's_pressure_from_start_to_top_GPa": 0.31}}], "run_times": ["a search for paths on the learned potential PET-MAD-S 1.6 (121 atoms): 4,247 s on 16 vCPUs (AMD EPYC).", "r²SCAN relaxations and elastic bands in our DFT code, for a guest in a void, 16 runs (121 atoms): 33 to 112 s each on one H100.", "searches for saddles and their ends with a learned potential, and not DFT, 8 runs (121 atoms): 40 to 162 s each on one shared H100.", "a search for paths on the learned potential PET-MAD-S 1.6, 2 runs (121 atoms): 1,393 to 2,150 s each on 4 vCPUs (AMD EPYC).", "searches for lower electronic states, and single points in r²SCAN, PBEsol and RPBE, in our DFT code, 10 runs (120 to 121 atoms): 23 to 86 s each on one H100.", "r²SCAN relaxation of an element's crystal in our DFT code (2 atoms): 7 s on 8 vCPUs (AMD EPYC).", "PBEsol relaxation of an element's crystal in our DFT code (2 atoms): 6 s on 8 vCPUs (AMD EPYC).", "RPBE relaxation of an element's crystal in our DFT code (2 atoms): 6 s on 8 vCPUs (AMD EPYC).", "searches for lower electronic states, and single points in r²SCAN, PBEsol and RPBE, in our DFT code, 2 runs (120 atoms): 23 to 28 s each on one H200."]}